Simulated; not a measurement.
{"formula": "Pb5ZrTi4O15", "space_group": "Cmm2", "property": "point defect", "of": {"defect": "O vacancy", "site": ["O", "2b", 0, 0.5, 0.8924]}, "method": {"name": "DD-RSH-CAM supercell at one k-point, with the atoms held where r²SCAN left them after a search in PBEsol, and corrected for its size", "program": "VASP 6.6.1, with our DFT code for the band gap and the permittivities, and pydefect 0.10.1 for the correction", "known_error": "Seven anion vacancies' levels were 0.2 eV from measured ones on average."}, "notes": ["The remaining notes are on the crystal's structure and ground state.", "The gap in r²SCAN is typically 20 to 30% too narrow, by our tests."], "caution": "Some of these results are doubtful; see the notes after them.", "values": {"host_band_gap_eV": 3.92, "stable_charges": [2, 1, 0], "further_charges_may_be_stable": true, "transition_levels": [{"charges": "+2/+1", "above_valence_band_eV": 2.94, "below_conduction_band_eV": 0.98}, {"charges": "+1/0", "above_valence_band_eV": 3.19, "below_conduction_band_eV": 0.73}]}, "structure": {"cell": {"a": 5.526, "b": 27.645, "c": 4.381}, "sites": [["Pb", "2a", 0, 0, 0], ["Pb", "4e", 0, 0.2004, -0.0056], ["Pb", "4e", 0, 0.3974, 0.9962], ["Zr", "2b", 0, 0.5, 0.4433], ["Ti", "4e", 0, 0.1025, 0.4478], ["Ti", "4e", 0, 0.2991, 0.4461], ["O", "2b", 0, 0.5, 0.8924], ["O", "4c", 0.25, 0.25, 0.3507], ["O", "4e", 0, 0.103, 0.8459], ["O", "4e", 0, 0.2997, 0.8443], ["O", "8f", 0.2403, 0.0529, 0.3517], ["O", "8f", 0.2484, 0.3485, 0.3477]], "relaxed_in": "r²SCAN", "starting_structure": "a calculated one from the Materials Project"}, "ground_state": {"method": "r²SCAN", "program": "our DFT code", "energy_above_hull_meV_per_atom": 10, "magnetic_order": "none"}, "notes_on_the_results": {"notes": ["Charges from +2 to 0 were calculated, in a supercell of 100 atoms whose images lie 10.4 Å apart. There, at one mean-value k-point, away from Γ, VASP relaxed nine defect structures with PBEsol, and then, with r²SCAN, the best at each charge that the defect held. A relaxation stops, often at its first step in the second functional, once it is predicted to gain under 4 meV more in the first or 8 meV in the second, and that gain is counted. One that runs out of steps may have up to 50 meV left. The size correction (after Kumagai and Oba) uses a static permittivity of 19 to 84 by axis. Of three sites it is on the one that is lowest at a charge of +2, by 0.03 and 0.11 eV in PBEsol. Its other charges were started only there, and on another site its levels may differ. Of the six sites that O has, only three were calculated.", "VASP then ran DD-RSH-CAM on four of the defect's structures and on the perfect cell, with the atoms held. Those are the states that were stable in r²SCAN or might become so, and the hybrid hasn't tested any other charge. The valence-band top is the perfect cell's highest level, moved by r²SCAN's step from its k-point to the true top, and the gap of 3.9 eV is DD-RSH-CAM's by our DFT code. These values leave out spin–orbit coupling, which narrows the ground state's gap by 0.03 eV. DD-RSH-CAM's share of exact exchange falls from 100% at short range to 17% at long range, which is the inverse of the crystal's electronic permittivity, and is half way between at 0.3 Å. Where a band edge is made of d levels whose shell isn't full, DD-RSH-CAM's gap can be far too wide: by 1 to 3 eV in the monoxides from MnO to NiO (Liu et al., 2020, J. Phys.: Condens. Matter 32, 015502). In our tests it is 0.7 eV too wide in TiO₂, whose shell is empty, and in LiCoO₂, whose cobalt has no moment, it is 6.5 eV where HSE06 gives 4.2.", "As the Fermi level rises through the gap, the defect's charge goes from +2 to +1, then 0. (+2/+1) lies 2.94 eV above the valence-band top and 0.98 eV below the conduction-band bottom. (+1/0) lies 3.19 eV above the valence-band top and 0.73 eV below the conduction-band bottom. No negative state was found to be stable in the gap.", "Counting from the valence-band top, the study from r²SCAN's energies, in HSE06's gap of 3.2 eV, has (+2/+1) at 2.52 eV; (+1/0) at 2.74 eV. That puts (+2/+1) 0.68 eV and (+1/0) 0.46 eV below HSE06's conduction-band bottom. Not all of that study's levels are settled.", "At a charge of +2, its nearest Zr (at first 1.97 Å away) moves about 0.5 Å outwards. At a charge of +1, with one unpaired electron and 39% of the atoms' spin on one Zr and two Pb, its nearest Zr (at first 1.97 Å away) moves about 0.35 Å outwards. At a charge of 0, its nearest Zr (at first 1.97 Å away) moves about 0.25 Å outwards.", "No run was made at a negative charge, since the search stops where PBEsol shows no level of the defect's own for more electrons, so such a state isn't ruled out."]}, "run_times": {"this_property": ["Our DFT code, r²SCAN DFPT permittivity and Born charges with their ground state (25 atoms, 30 k-points, further k-points of its own for the field's response): 47 s on 16 vCPUs (AMD EPYC).", "Our DFT code, RPA@r²SCAN dielectric matrix at one q-point with its ground state (25 atoms, 6 k-points, 1,396 empty bands, 150 eV screening cutoff): 2.6 min on 16 vCPUs (AMD EPYC).", "Our DFT code, DD-RSH-CAM single point (25 atoms, 30 k-points): 2.3 min on 16 vCPUs (AMD EPYC).", "Our DFT code, DD-RSH-CAM's screened stand-in single point with band energies (25 atoms, 30 k-points, bands at 4 k-points): 4.0 min on 16 vCPUs (AMD EPYC).", "Our DFT code, r²SCAN single point (25 atoms, 30 k-points): 22 s on 4 vCPUs (AMD EPYC).", "Our DFT code, HSE06 single point with band energies (25 atoms, 30 k-points, bands at 4 k-points): 4.1 min on 16 vCPUs (AMD EPYC).", "Our DFT code, r²SCAN single point with band energies (25 atoms, 72 k-points, bands at 4 k-points): 44 s on 4 vCPUs (AMD EPYC).", "Our DFT code, r²SCAN DFPT Γ-point phonons, permittivity and Born charges with their ground state (25 atoms, 30 k-points, further k-points of its own for the field's response): 2.4 min on 16 vCPUs (AMD EPYC).", "Our DFT code, r²SCAN DFPT Γ-point phonons with their ground state (25 atoms, 100 k-points): 3.1 min on 16 vCPUs (AMD EPYC).", "pydefect, finite-size charge corrections, 17 runs: 2 to 6 s each on 4 vCPUs (AMD EPYC), summing to 56 s.", "Its runs, timed or not, include those on the perfect crystal, and the semilocal search for the defect's structures."]}}